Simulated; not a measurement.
{"formula": "Ca2(SO4)2·H2O", "space_group": "C2", "property": "spin–orbit splittings at the band edges", "method": {"name": "r²SCAN with spin–orbit coupling", "program": "dft", "known_error": "In our tests on 11 semiconductors with no atom heavier than tellurium, r²SCAN's split-off energies were typically 5% under the measured ones (in Carrier and Wei, arXiv:cond-mat/0403409), while its gaps are usually too narrow, and its spin splittings have had only one test against measurement (Sakano et al., arXiv:1205.3005)."}, "notes": ["The bands, and so the gap, were made self-consistent with spin–orbit coupling, with no atom moved.", "Coordinates of k are in the reciprocal axes of the conventional cell.", "The remaining notes are on the crystal's structure and ground state.", "The gap in r²SCAN is typically 20 to 30% too narrow, by our tests."], "structure": {"cell": {"a": 17.467, "b": 6.92, "c": 12.016, "beta": 133.63}, "sites": [["Ca", "2a", 0, 0, 0], ["Ca", "2b", 0, 0.5063, 0.5], ["Ca", "4c", 0.1622, 0.1624, 0.8789], ["Ca", "4c", 0.1645, 0.7088, 0.4004], ["H", "4c", 0.0283, 0.4259, 0.9716], ["H", "4c", 0.2363, 0.8764, 0.7885], ["H", "4c", 0.1752, 0.0159, 0.6497], ["S", "4c", 0.0795, 0.6703, 0.8544], ["S", "4c", 0.0862, 0.1907, 0.3626], ["S", "4c", 0.2473, 0.5053, 0.748], ["O", "2a", 0, 0.342, 0], ["O", "4c", 0.0113, 0.6754, 0.6851], ["O", "4c", 0.0089, 0.7161, 0.8788], ["O", "4c", 0.0127, 0.11, 0.2056], ["O", "4c", 0.0218, 0.2451, 0.3952], ["O", "4c", 0.1279, 0.4794, 0.9197], ["O", "4c", 0.1476, 0.3553, 0.3801], ["O", "4c", 0.1653, 0.8145, 0.9303], ["O", "4c", 0.1658, 0.0404, 0.4747], ["O", "4c", 0.1925, 0.9911, 0.7441], ["O", "4c", 0.1704, 0.3893, 0.7341], ["O", "4c", 0.1791, 0.8809, 0.2421], ["O", "4c", 0.1875, 0.127, 0.1122], ["O", "4c", 0.1836, 0.6282, 0.6085]], "relaxed_in": "r²SCAN", "starting_structure": "a measured one from the Crystallography Open Database"}, "values": {"r²SCAN_gap_without_the_coupling_eV": 6.67, "r²SCAN_gap_with_the_coupling_eV": 6.67, "valence_top_at": "near k = (0, 0.39, 0)", "conduction_bottom_at": "Γ", "valence_spin_splitting_meV": 2, "conduction_spin_splitting_meV": 0, "conduction_spin_splitting_coefficient_α_eV_Å": "under 0.05"}, "ground_state": {"method": "r²SCAN", "program": "dft", "energy_above_hull_meV_per_atom": 9, "magnetic_order": "none"}, "notes_on_the_results": {"notes": ["Without the coupling, neither edge is a threefold level that lies clear of the other bands, so no split-off energy is given.", "Spins at the valence edge: the band's two branches lie 2.0 meV apart. The edge is a valley away from the k-points at which time reversal makes them meet, so it has no linear coefficient.", "Spins at the conduction edge: the band's two branches lie within 1 meV of each other. Near Γ they have no splitting that is linear in k, or one with a coefficient under 0.05 eV Å."]}, "run_times": {"this_property": ["r²SCAN+SOC single point with band energies (45 atoms, 24 k-points, with a search for the band edges over many further k-points): 5.7 min on 16 vCPUs (Intel Xeon)."]}}